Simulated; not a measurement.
{"formula": "Ag5SbSe4", "space_group": "Cmc2_1", "property": "Bader charges", "method": {"name": "r²SCAN, with Bader's analysis of the density", "program": "our DFT code", "known_error": "In our tests on over 100 crystals, our DFT code's and VASP's mean charges of an element differed by 0.01 e in the median, and by about 0.3 e at most, in perchlorates, where our DFT code's match a calculation with all the electrons."}, "notes": ["Sites are numbered by element in the order of the structure's list, and are given only where an element's atoms differ by 0.05 e or more.", "A Bader charge is not an oxidation state: in a salt it's usually smaller, and in an alloy it also counts how the atoms share the space.", "Our own script averages the atoms' charges, and gives any maximum of the density on a bond between two like atoms of a non-metal or metalloid to those atoms.", "The values leave out spin–orbit coupling.", "The remaining notes are on the crystal's structure and ground state.", "r²SCAN puts Cu's and Ag's filled d levels too high, so such a compound's gap is typically 0.6 to 1.1 eV too narrow, and can close."], "values": {"mean_charges_e": {"Ag": 0.31, "Sb": 0.93, "Se": -0.62}, "charges_of_unlike_sites_e": {"Se1": -0.64, "Se2": -0.59, "Se3": -0.62}, "mean_basin_volumes_Å3": {"Ag": 20.7, "Sb": 27.2, "Se": 26.4}}, "structure": {"cell": {"a": 8.112, "b": 12.874, "c": 9.038}, "sites": [["Ag", "4a", 0, 0.1433, 0], ["Ag", "8b", 0.1787, 0.3853, 0.1706], ["Ag", "8b", 0.1856, 0.0508, 0.3686], ["Sb", "4a", 0, 0.3167, 0.5701], ["Se", "4a", 0, 0.0262, 0.6537], ["Se", "4a", 0, 0.4909, 0.9751], ["Se", "8b", 0.236, 0.2599, 0.3955]], "relaxed_in": "r²SCAN", "starting_structure": "a calculated one from the Open Quantum Materials Database"}, "ground_state": {"method": "r²SCAN", "program": "our DFT code", "energy_above_hull_meV_per_atom": 0, "magnetic_order": "none"}, "run_times": {"this_property": ["Our DFT code, r²SCAN single point with Bader charges (20 atoms, 96 k-points): 96 s on 4 vCPUs (AMD EPYC)."]}}